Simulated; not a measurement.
{"formula": "La2Rh4Ge3Sb", "space_group": "P-4m2", "property": "relaxed structure and formation energy", "method": {"name": "r²SCAN", "program": "dft", "known_error": "On alloys and other crystals with few anions or none in our tests, it missed measured formation enthalpies by 0.05 eV per atom and volumes by 1.5% on average. Its competing phases and elements may have used any of our builds. Put on one zero, their energies agreed within 0.13 meV per atom in nine of ten, but about one magnetic run in fifty ended in another state."}, "notes": ["A learned potential took the relaxation's first steps, and DFT finished it. No distortion of lower symmetry was looked for, except any that an order of spins or orbitals brings, so the crystal may be unstable against one.", "The values with spin–orbit coupling rest on a further run, with no atom moved. All the others leave it out.", "The hull is built from a list of measured and predicted phases of these elements, in the same method. Most of those were relaxed by a learned potential and then loosely by DFT, which in a few left the potential's cell as it was.", "In our tests the cohesive energies of 22 transition metals missed by 0.4 eV per atom on average, and a compound carries its elements' errors in proportion.", "The states at the Fermi level are averaged over about 0.1 eV.", "A label such as Rh1 counts that element's sites, in the structure's order.", "Our list of phases has no other structure of this formula, so none was compared."], "values": {"formation_energy_eV_per_atom": -0.924, "energy_above_hull_meV_per_atom": 57, "cohesive_energy_eV_per_atom": 5.3, "band_gap_eV": 0.0, "states_at_fermi_level_per_eV_per_atom": 0.48, "unenhanced_sommerfeld_coefficient_mJ_per_K2_per_mol_of_atoms": 1.12, "density_g_per_cm3": 8.83, "volume_Å3_per_atom": 19.35, "magnetic_order": "none", "formation_energy_with_spin_orbit_eV_per_atom": -0.922, "band_gap_with_spin_orbit_eV": 0.0, "states_at_fermi_level_with_spin_orbit_per_eV_per_atom": 0.48, "dimensions_of_bonding": 3, "is_polar": false, "nearest_neighbours_Å": {"Rh–Ge": 2.47, "Rh–Sb": 2.57, "La–Rh": 3.3}, "neighbours": {"La": "8 Rh (4 at 3.30 and 4 at 3.34 Å), 6 Ge (4 at 3.33 and 2 at 3.37 Å) and 2 Sb at 3.37 Å [1 more Ge at 3.80 Å]", "Rh1 and Rh2": "4 Ge at 2.52 Å, 4 Rh at 3.08 Å and 4 La at 3.34 Å", "Rh3": "3 Ge (1 at 2.47 and 2 at 2.57 Å), 2 Sb at 2.57 Å and 4 La at 3.30 Å", "Ge1": "4 Rh at 2.57 Å, 4 Sb at 3.08 Å and 4 La at 3.37 Å [distorted cuboctahedron]", "Ge2": "5 Rh (1 at 2.47 and 4 at 2.52 Å) and 4 La at 3.33 Å [1 more La at 3.80 Å]", "Sb": "4 Rh at 2.57 Å, 4 Ge at 3.08 Å and 4 La at 3.37 Å [distorted cuboctahedron]"}, "shortest_distances_of_other_pairs_Å": {"Ge–Ge": 3.98}, "lowest_mixture_of_other_formulas": [{"formula": "LaRh6Ge4", "space_group": "P-6m2", "share_of_atoms": 0.55, "formation_energy_eV_per_atom": -0.785, "structure_is_from": "the Materials Project"}, {"formula": "LaRh2Ge2", "space_group": "I4/mmm", "share_of_atoms": 0.25, "formation_energy_eV_per_atom": -0.967, "structure_is_from": "the Materials Project"}, {"formula": "LaSb", "space_group": "Fm-3m", "share_of_atoms": 0.2, "formation_energy_eV_per_atom": -1.534, "structure_is_from": "the Materials Project"}], "energy_above_that_mixture_meV_per_atom": 57}, "structure": {"cell": {"a": 4.355, "c": 10.202}, "sites": [["La", "2g", 0, 0.5, 0.2485], ["Rh", "1a", 0, 0, 0], ["Rh", "1b", 0.5, 0.5, 0], ["Rh", "2g", 0, 0.5, 0.634], ["Ge", "1c", 0.5, 0.5, 0.5], ["Ge", "2g", 0, 0.5, 0.8761], ["Sb", "1d", 0, 0, 0.5]], "relaxed_in": "r²SCAN", "before_relaxation": {"source": "a calculated one from the Alexandria database", "space_group": "P-4m2", "cell": {"a": 4.345, "c": 10.421}, "sites": [["La", "2g", 0, 0.5, 0.2483], ["Rh", "1a", 0, 0, 0], ["Rh", "1b", 0.5, 0.5, 0], ["Rh", "2g", 0, 0.5, 0.6381], ["Ge", "1c", 0.5, 0.5, 0.5], ["Ge", "2g", 0, 0.5, 0.8758], ["Sb", "1d", 0, 0, 0.5]]}}, "notes_on_the_results": {"notes": ["The formation energy is relative to double hcp La, fcc Rh, diamond Ge and rhombohedral Sb.", "No lower state came from starting with parallel spins."]}, "run_times": {"relaxation_and_ground_state": ["The learned potential PET-MAD, first guess at the structure, which DFT may not use (10 atoms): 15 s on 4 vCPUs (Intel Xeon).", "r²SCAN single point, 5 runs (10 atoms): from 13 s (192 k-points, light settings) to 28 s (486 k-points) on 4 vCPUs (AMD EPYC), summing to 1.8 min.", "r²SCAN relaxation (10 atoms, 196 k-points, 5 steps): 29 s on 4 vCPUs (AMD EPYC).", "r²SCAN single point with band energies (10 atoms, 256 k-points, bands at 126 k-points): 14 s on 16 vCPUs (AMD EPYC).", "r²SCAN single point with density of states (10 atoms, 147 k-points, 1,176-point k-mesh for the density of states): 14 s on 16 vCPUs (AMD EPYC).", "r²SCAN+SOC single point with density of states (10 atoms, 147 k-points, 1,176-point k-mesh for the density of states): 42 s on 16 vCPUs (AMD EPYC).", "Together these used 29 vCPU-minutes."]}}